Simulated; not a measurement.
{"property": "binding energies and charge levels of a defect pair", "host": "wurtzite GaN", "formula": "GaN", "space_group": "P6_3mc", "defect": "As on a site of N next to Fe on a site of Ga", "symbol": "As_N–Fe_Ga", "method": "The defects' values and the gaps are calculated by DFT, and not measured. The main ones are the hybrid HSE06's, with r²SCAN's beside them where those were obtained. The program is the DFT code, a plane-wave PAW code, at 420 eV, with one mean-value k-point in each supercell. In every functional the cell is held at r²SCAN's lattice, and the host's sites and the distances between them are r²SCAN's. At each charge r²SCAN relaxed many starts in the small cell (sites, bonds made or broken, spins and random moves), and the best of those in the main cell. HSE06 then relaxed the best few at the charges that might be stable, with further starts where a carrier might settle on one atom. Charged cells have Kumagai and Oba's correction (Phys. Rev. B 89, 195205), by our own code, with the static permittivity. Band edges are the perfect crystal's in the same functional, a hybrid's from a coarse mesh plus r²SCAN's change to a fine one, and they aren't shifted to the measured gap. As a check of the size, r²SCAN's lowest structures were relaxed again in the large cell. There is no spin–orbit coupling, dispersion term or vibrational energy. Each run's spin is collinear and fixed. Open shells with no net spin were tried only on dangling bonds in a covalent crystal, or where some moments had turned over by themselves. Holes on separate anions were mostly tried only with parallel spins, so their net spin is undecided.", "known_error": "Against 60 measured levels of pairs, most of them in Si and none a deep one in an oxide, this method's HSE06 missed by 0.09 eV on average and by at most 0.42, so close levels or spins may be in the wrong order, and 14 of the 60 came out metastable or at or beyond a band's edge. Against 18 measured binding energies HSE06 missed by 0.21 eV on average and by at most 0.74, nearly always binding too strongly. Other functionals' values weren't checked against measurements. Levels in wide-gap oxides and nitrides are probably less sure, since they move with the share of exact exchange. The large cell moved about 95% of r²SCAN's levels and bindings by 0.09 eV or less, though it tends to move a layered host's further. Searching 61 defects again, with three times the random moves, found a lower state in HSE06 for 5 of them, by 0.2 to 0.5 eV, and at 7 of 183 stable charges.", "definitions": "The two parts are nearest neighbours of their kinds of site, and an interstitial lies beside its partner or on an atom beside it. A binding energy is the separate parts' energy less the pair's, so it's positive where they attract. At a fixed charge the parts share it in the cheapest way that their counted states allow, which may leave a hole (h⁺) or an electron (e⁻) to the crystal. At a given Fermi level each has its own stable charge, and electrons come and go at that level. A neutral defect is the lowest of its neutral state and its charged ones with their carriers given to the crystal, at the band's edge or self-trapped. Each charge has the lowest sites, shape and spin that were found for it, so a level may join states on unlike sites. Levels are thermodynamic. Stable charges, structures and unlabelled values are HSE06's. A level at or just beyond an edge is of a localised state, and may lie inside the real gap, above all where HSE06's is too narrow. Another functional's values are for the same charges, from its own valence band, and may lie outside its own gap. They're left out where no such state was obtained in it, or its lowest isn't counted. A state isn't counted if a carrier has over 30% of its weight spread on the far half of the atoms, so shallow, hydrogen-like levels are missing, and such a donor or acceptor shows as charged across the gap. Nor is one in which the host breaks down at an extreme charge, by joining its anions with more holes than the parts bring or by further atoms leaving their sites, though most that have a milder charge's shape do count, as do most pairs with v_O at +2. Such states weren't searched in full. A state's energy is its cell's less the perfect cell's, with its electrons exchanged at the valence band's top and no reservoir for its atoms. Its nearest atoms are in Å from its middle. An atom's moment is the spin in its share of the cell, which can be a neighbour's dangling bond's. A small v is a vacancy.", "notes_with_values_in_HSE06_unless_they_name_another_method": [], "band_gap_eV": {"HSE06": 3.2, "r2SCAN": 2.35}, "binding_energies": {"at_fixed_charge": [{"reaction": "As_N(+1) + Fe_Ga(0) + h⁺ → As_N–Fe_Ga(+2)", "binding_eV": {"HSE06": 0.99}}, {"reaction": "As_N(+1) + Fe_Ga(0) → As_N–Fe_Ga(+1)", "binding_eV": {"HSE06": 0.97, "r2SCAN": 1.15, "r2SCAN_in_the_large_cell": 1.15}}, {"reaction": "As_N(0) + Fe_Ga(0) → As_N–Fe_Ga(0)", "binding_eV": {"HSE06": 0.21, "r2SCAN": 0.27, "r2SCAN_in_the_large_cell": 0.27}}, {"reaction": "As_N(0) + Fe_Ga(-1) → As_N–Fe_Ga(-1)", "binding_eV": {"HSE06": 0.32, "r2SCAN": 0.44, "r2SCAN_in_the_large_cell": 0.44}}], "by_fermi_level_in_HSE06": [{"fermi_level": "the valence band's top", "reaction": "As_N(+1) + Fe_Ga(0) → As_N–Fe_Ga(+2) + e⁻", "binding_eV": {"HSE06": 0.99}}, {"fermi_level": "mid-gap", "reaction": "As_N(0) + Fe_Ga(0) → As_N–Fe_Ga(0)", "binding_eV": {"HSE06": 0.21}}, {"fermi_level": "the conduction band's bottom", "reaction": "As_N(0) + Fe_Ga(-1) → As_N–Fe_Ga(-1)", "binding_eV": {"HSE06": 0.32}}], "between_neutral_defects_in_HSE06": {"binding_eV": {"HSE06": 0.21}, "with_their_carriers_in_the_crystal": []}}, "stable_charges_in_HSE06": [2, 1, 0, -1], "charge_transition_levels": [{"transition": "(+2/+1)", "above_valence_band_eV": {"HSE06": 0.02, "r2SCAN": -0.1, "r2SCAN_in_the_large_cell": -0.1}, "below_conduction_band_in_HSE06_eV": 3.18}, {"transition": "(+1/0)", "above_valence_band_eV": {"HSE06": 1.16, "r2SCAN": 0.94, "r2SCAN_in_the_large_cell": 0.94}, "below_conduction_band_in_HSE06_eV": 2.03}, {"transition": "(0/-1)", "above_valence_band_eV": {"HSE06": 2.65, "r2SCAN": 2.34, "r2SCAN_in_the_large_cell": 2.34}, "below_conduction_band_in_HSE06_eV": 0.55}], "parts_alone": {"As_N": {"stable_charges_in_HSE06": [1, 0], "charge_transition_levels": [{"transition": "(+1/0)", "above_valence_band_eV": {"HSE06": 0.4, "r2SCAN": 0.06, "r2SCAN_in_the_large_cell": 0.05}, "below_conduction_band_in_HSE06_eV": 2.79}]}, "Fe_Ga": {"stable_charges_in_HSE06": [0, -1], "charge_transition_levels": [{"transition": "(0/-1)", "above_valence_band_eV": {"HSE06": 2.75, "r2SCAN": 2.51, "r2SCAN_in_the_large_cell": 2.51}, "below_conduction_band_in_HSE06_eV": 0.45}]}}, "states": [{"method": "HSE06", "charge": 3, "stable_for_fermi_levels_eV": null, "net_spin_μB": 2, "structure": "One As lies 0.38 Å from a 4-fold site of N, with 1 Fe at 2.26 Å, 3 Ga at 2.47 Å and 3 N at 2.95 Å. One Fe lies 0.68 Å from a 4-fold site of Ga, with 4 N at 1.90 to 2.46 Å and 1 As at 2.26 Å. Those two atoms are 2.26 Å apart. Its largest moments, in μB, are 3.57 on Fe and -0.93 on As. With opposed moments it may be a broken-symmetry stand-in, in which case the true spin state and the gaps to other spins may differ.", "energy_eV": {"HSE06": -5165.631}, "of_which_Kumagai_Oba_correction_eV": 1.777}, {"method": "HSE06", "charge": 2, "stable_for_fermi_levels_eV": [0.0, 0.02], "net_spin_μB": 3, "structure": "One As lies on a 4-fold site of N, with 1 Fe at 2.28 Å, 3 Ga at 2.35 to 2.42 Å and 1 N at 3.04 Å. One Fe lies 0.58 Å from a 4-fold site of Ga, with 3 N at 1.90 Å and 1 As at 2.28 Å. Those two atoms are 2.28 Å apart. Its largest moments, in μB, are 3.61 on Fe, -0.55 on As, 0.13 on N and 0.10 on N. With opposed moments it may be a broken-symmetry stand-in, in which case the true spin state and the gaps to other spins may differ.", "energy_eV": {"HSE06": -5166.006}, "of_which_Kumagai_Oba_correction_eV": 0.887, "nearest_atoms": ["As 0.00 0.00 1.14", "Fe 0.00 0.00 -1.14", "N 0.02 -1.90 -1.25", "N -1.63 0.97 -1.24", "N 1.64 0.96 -1.23", "Ga 0.03 -2.14 2.10", "Ga -1.84 1.13 2.12", "Ga 1.90 1.12 2.14", "N 0.01 0.01 -3.73"], "next_state_found": {"method": "HSE06", "higher_by_eV": {"HSE06": 0.08}, "net_spin_μB": 3, "structure": "One As lies on a 4-fold site of N, with 1 Fe at 2.25 Å and 3 Ga at 2.35 to 2.41 Å. One Fe lies 0.46 Å from a 4-fold site of Ga, with 3 N at 1.88 to 1.89 Å and 1 As at 2.25 Å. Those two atoms are 2.25 Å apart. Its largest moments, in μB, are 3.55 on Fe, -0.49 on As and 0.15 on N. With opposed moments it may be a broken-symmetry stand-in, in which case the true spin state and the gaps to other spins may differ."}}, {"method": "HSE06", "charge": 1, "stable_for_fermi_levels_eV": [0.02, 1.16], "net_spin_μB": 4, "structure": "One As lies on a 4-fold site of N, with 1 Fe at 2.29 Å and 3 Ga at 2.32 Å. One Fe lies 0.52 Å from a 4-fold site of Ga, with 3 N at 1.91 Å and 1 As at 2.29 Å. Those two atoms are 2.29 Å apart. Its largest moments, in μB, are 3.67 on Fe, -0.21 on As, 0.13 on N, 0.13 on N and 0.13 on N.", "energy_eV": {"HSE06": -5165.988}, "of_which_Kumagai_Oba_correction_eV": 0.291, "nearest_atoms": ["As 0.00 0.00 1.15", "Fe 0.00 0.00 -1.15", "N 1.65 0.95 -1.30", "N -1.65 0.95 -1.30", "N 0.00 -1.90 -1.30", "Ga 0.00 -2.15 2.02", "Ga -1.86 1.07 2.02", "Ga 1.86 1.07 2.02", "N 0.00 0.00 -3.81"], "next_state_found": {"method": "HSE06", "higher_by_eV": {"HSE06": 0.07}, "net_spin_μB": 4, "structure": "One As lies on a 4-fold site of N, with 1 Fe at 2.27 Å and 3 Ga at 2.32 Å. One Fe lies 0.44 Å from a 4-fold site of Ga, with 3 N at 1.90 Å and 1 As at 2.27 Å. Those two atoms are 2.27 Å apart. Its largest moments, in μB, are 3.65 on Fe, -0.19 on As, 0.14 on N, 0.13 on N and 0.13 on N."}}, {"method": "HSE06", "charge": 0, "stable_for_fermi_levels_eV": [1.16, 2.65], "net_spin_μB": 5, "structure": "One As lies on a 4-fold site of N, with 3 Ga at 2.27 Å and 1 Fe at 2.30 Å. One Fe lies 0.48 Å from a 4-fold site of Ga, with 3 N at 1.95 Å and 1 As at 2.30 Å. Those two atoms are 2.30 Å apart. Its largest moments, in μB, are 3.99 on Fe, 0.17 on As, 0.16 on N, 0.16 on N and 0.16 on N.", "energy_eV": {"HSE06": -5164.825}, "of_which_Kumagai_Oba_correction_eV": 0, "nearest_atoms": ["As 0.00 0.00 1.15", "Fe 0.00 0.00 -1.15", "N 0.00 -1.93 -1.40", "N 1.68 0.96 -1.40", "N -1.68 0.96 -1.40", "Ga 1.82 1.05 2.01", "Ga -1.82 1.05 2.01", "Ga 0.00 -2.10 2.01"], "next_state_found": {"method": "HSE06", "higher_by_eV": {"HSE06": 0.04}, "net_spin_μB": 5, "structure": "One As lies on a 4-fold site of N, with 3 Ga at 2.27 to 2.28 Å and 1 Fe at 2.29 Å. One Fe lies 0.44 Å from a 4-fold site of Ga, with 3 N at 1.94 Å and 1 As at 2.29 Å. Those two atoms are 2.29 Å apart. Its largest moments, in μB, are 3.98 on Fe, 0.21 on As, 0.17 on N, 0.16 on N and 0.16 on N."}}, {"method": "HSE06", "charge": -1, "stable_for_fermi_levels_eV": [2.65, 3.2], "net_spin_μB": 4, "structure": "One As lies on a 4-fold site of N, with 3 Ga at 2.26 Å and 1 Fe at 2.31 Å. One Fe lies 0.55 Å from a 4-fold site of Ga, with 3 N at 1.98 to 2.08 Å and 1 As at 2.31 Å. Those two atoms are 2.31 Å apart. Its largest moments, in μB, are 3.51 on Fe.", "energy_eV": {"HSE06": -5162.179}, "of_which_Kumagai_Oba_correction_eV": 0.042, "nearest_atoms": ["As 0.01 -0.04 1.15", "Fe -0.01 0.04 -1.15", "N -1.75 0.96 -1.36", "N 1.76 0.95 -1.36", "N 0.01 -2.02 -1.36", "Ga 0.00 -2.11 2.06", "Ga 1.80 0.99 2.07", "Ga -1.78 0.99 2.06", "N 0.01 -0.04 -3.84"], "next_state_found": {"method": "HSE06", "higher_by_eV": {"HSE06": 0.06}, "net_spin_μB": 4, "structure": "One As lies on a 4-fold site of N, with 3 Ga at 2.26 Å and 1 Fe at 2.30 Å. One Fe lies 0.53 Å from a 4-fold site of Ga, with 3 N at 1.97 to 2.06 Å and 1 As at 2.30 Å. Those two atoms are 2.30 Å apart. Its largest moments, in μB, are 3.50 on Fe."}}], "search": {"charges_tried": [-2, -1, 0, 1, 2, 3, 4], "r2SCAN_relaxations_in_the_small_cell": 374, "r2SCAN_relaxations_in_the_main_cell": 46, "HSE06_relaxations": 22}, "host_crystal": {"lattice": "relaxed in r²SCAN", "primitive_cell_Å": ["3.1830 0.0000 0.0000", "-1.5915 2.7566 0.0000", "0.0000 0.0000 5.1833"], "atoms_Å": ["Ga 0.0000 1.8377 0.0001", "Ga 1.5915 0.9189 2.5917", "N 0.0000 1.8377 1.9530", "N 1.5915 0.9189 4.5447"], "static_permittivity_in_r2SCAN_xx_yy_zz": [9.6, 9.6, 10.6], "supercells": {"small": {"atoms": 72, "nearest_image_Å": 9.9}, "main": {"atoms": 156, "nearest_image_Å": 12.6, "matrix": [[3, -1, 1], [-2, -3, 2], [1, -2, -2]], "k_point": [0.23, 0.27, 0.25]}, "large": {"atoms": 312, "nearest_image_Å": 16.4}}}, "run_times": ["search of many r²SCAN relaxations, four at a time, in the small cell, 9 runs (72 atoms): 874 to 3,159 s each on 16 vCPUs (AMD EPYC, Intel Xeon).", "r²SCAN relaxation, in the main cell, 53 runs: 49 to 386 s each on 8 vCPUs (AMD EPYC, Intel Xeon).", "HSE06 band edges, in the primitive cell (4 atoms): 11 s on 32 vCPUs (AMD EPYC).", "r²SCAN band edges, in the primitive cell, 2 runs (4 atoms): 6 to 9 s each on 32 vCPUs (AMD EPYC).", "HSE06 relaxation, in the main cell, 23 runs: 6 to 34 s each on one H100.", "r²SCAN relaxation, in the large cell: 58 s on 32 vCPUs (AMD EPYC).", "r²SCAN relaxation, in the large cell, 4 runs: 9 to 12 s each on one H100."]}